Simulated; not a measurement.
{"material": "amorphous Si₅₉Al₄₁ oxide", "nominal_atomic_percent": {"Al": 14.67, "O": 64.22, "Si": 21.11}, "how_its_cells_were_made": "The learned potential PET-MAD-S 1.6 cooled 6 melts of about 100 atoms (starting temperature 3700 to 4400 K) at 82 to 97 K/ps, with its pressure corrected to DFT's, to 45% of their starting temperature, and then to 300 K in a few ps. VASP, in r²SCAN+rVV10 without spin, then relaxed each glass's atoms and volume at 0 K. Springs kept the hot anions from pairing. So fast a quench leaves more disorder than a real glass has, and the composition may really crystallise or unmix.", "cell": "Number 4 of 6. One cell's values scatter about the glass's.", "atoms_in_the_cell": {"Al": 14, "O": 63, "Si": 21}, "structure": {"method": "A learned potential's quench, last relaxed in r²SCAN+rVV10 by our DFT code.", "cubic_cell_side_angstrom": 11.298, "positions_angstrom": {"Al": [[3.81, 9.8, 9.96], [9.21, 6.17, 7.06], [8.02, 10.52, 2.49], [5.83, 0.84, 10.05], [2.89, 11.28, 1.39], [6.29, 1.51, 5.49], [1.5, 4.68, 4.25], [5.76, 9.79, 0.61], [1.2, 8.23, 8.72], [6.37, 2.73, 7.7], [4.3, 4.48, 3.18], [9.7, 3.77, 3.87], [10.98, 4.45, 1.48], [6.87, 4.63, 5.32]], "O": [[2.01, 6.28, 3.78], [2.36, 1.61, 1.23], [1.3, 3.97, 1.09], [4.14, 3.51, 1.51], [6.7, 8.89, 7.86], [2.74, 2.02, 7.69], [5.37, 4.54, 4.48], [2.28, 7.55, 1.35], [1.91, 8.8, 7.24], [7.76, 5.63, 6.38], [8.19, 8.8, 2.6], [9.12, 9.65, 10.89], [6.99, 1.4, 8.75], [6.01, 8.24, 1.33], [9.29, 3.91, 2.04], [0.5, 1.77, 6.63], [2.27, 8.85, 10.22], [9.35, 1.83, 7.62], [5.54, 2.22, 11.01], [1.62, 10.16, 1.12], [10.33, 5.09, 0.02], [11.03, 8.99, 9.17], [6.88, 10.97, 10.86], [7.64, 6.23, 2.08], [4.29, 8.3, 5.87], [7.39, 0.43, 6.25], [5.44, 10.07, 4.44], [9.1, 0.89, 10.04], [2.66, 3.63, 3.29], [4.35, 0.23, 9.09], [9.24, 7.26, 10.37], [9.07, 7.77, 7.68], [5.62, 1.36, 3.95], [10.02, 0.09, 5.82], [5.11, 1.63, 6.93], [5.36, 4.88, 10.93], [3.52, 10.81, 6.74], [6.65, 3.78, 1.64], [5.41, 8.98, 10.27], [4.17, 8.81, 8.35], [1.05, 6.51, 8.69], [8.34, 9.37, 5.8], [7.82, 5.12, 10.17], [11.23, 4.48, 3.37], [4.16, 10.64, 0.22], [6.96, 3.03, 6.09], [3.67, 8.35, 3.38], [8.03, 4.43, 3.94], [3.7, 11.23, 2.88], [0.02, 8.22, 0.31], [5.97, 4.12, 8.53], [8.65, 10.48, 8.18], [6.17, 7.58, 3.92], [9.92, 5.32, 8.7], [9.84, 2.66, 5.12], [5.87, 6.67, 9.05], [8.8, 0.23, 1.32], [10.84, 5.69, 6.52], [8.27, 0.07, 3.91], [0.9, 3.92, 8.16], [1.85, 3.9, 5.77], [4.14, 5.97, 2.35], [6.23, 10.8, 2.08]], "Si": [[6.28, 5.22, 9.64], [8.56, 11.12, 11.12], [1.54, 8.71, 0.5], [7.01, 7.72, 2.48], [2.49, 3.11, 1.71], [1.54, 2.94, 7.02], [10.26, 1.62, 6.26], [5.21, 11.24, 3.32], [0.19, 5.37, 7.98], [8.51, 10.93, 5.4], [5.67, 8.23, 8.86], [10.2, 8.55, 10.47], [5.46, 3.57, 0.54], [3.41, 9.17, 6.9], [3.85, 0.84, 7.58], [7.82, 4.66, 2.31], [2.99, 7.02, 2.72], [8.25, 9.09, 7.39], [4.92, 8.53, 4.38], [9.35, 5.67, 10.22], [8.55, 0.76, 8.51]]}}, "density": {"method": "The volume that VASP's r²SCAN+rVV10 gave after the learned potential's quench.", "known_error": "It was 4% from the measured density (root mean square) in 45 oxide glasses and dense films.", "g_per_cm3": 2.27}, "thermal_conductivity": {"method": "Calculated by the harmonic theory of Allen and Feldman, in r²SCAN+rVV10 without spin, by our plane-wave PAW DFT code. That relaxed the cell's atoms again at its volume, to 0.003 eV/Å, and found its force constants by perturbation theory, at 500 eV and Γ. They were interpolated to 4×4×4 wavevectors, with the long-ranged forces of the Born charges. A mode's diffusivity sums its couplings to the others by the heat flux, and we gave that sum's delta function a Gaussian's standard deviation of 1.5 meV, which is four spacings of the lower half of the modes. The modes have Bose–Einstein statistics, and the structure is frozen at every temperature. Anharmonicity, the long free paths of sound waves, any electrons' heat and a film's interfaces are left out.", "known_error": "It usually reads low, and it failed its check on films. For about 55 bulk oxide glasses at room temperature, it gave a median 0.8 of the measured value, and 0.65 to 1.1 for eight in ten. About a quarter of those were measured as diffusivities, which we multiplied by our own heat capacities. For 19 oxide and nitride films the median was 0.8 too, but that range was 0.5 to 1.6, and it predicted the changes between one laboratory's films no better than assuming none. In–Zn and In–Ga–Zn oxides read 0.45 to 0.75, and no oxide of Hf or Zr could be checked. Other temperatures are nearly unchecked, and the cold values can be much lower still, as Si₃N₄'s was at 100 K.", "at_300_k_w_per_m_k": 0.9, "along_x_y_and_z_at_300_k_w_per_m_k": [0.868, 0.949, 0.883], "by_temperature_w_per_m_k": {"100 K": 0.42, "150 K": 0.603, "200 K": 0.733, "250 K": 0.829, "300 K": 0.9, "400 K": 0.998, "500 K": 1.06, "600 K": 1.1}}, "dielectric_response": {"method": "Perturbation theory in r²SCAN+rVV10 by our DFT code, on a shifted 2×2×2 mesh, with the ions' part from the harmonic modes at Γ. One soft mode can dominate that part in a cell.", "known_error": "These weren't themselves checked against measurements. In 356 oxide cells both constants were a median 2% above those of a method in VASP, whose static constant erred by about 25% against measured oxides. That one was 1.6 to 1.8 times too high for five of nine films with much La or Zr, and only 0.4 to 0.6 of the four highest measured constants, those of Nb₂O₅, SrTa₂O₆, LaLuO₃ and a bismuth borate.", "electronic_dielectric_constant": 2.21, "static_dielectric_constant": 4.34, "mean_born_charges_e": {"Al": 2.62, "O": -1.63, "Si": 3.13}}, "run_times": ["r²SCAN+rVV10 relaxation, perturbation theory with a field and Allen–Feldman sums in our DFT code (98 atoms): 397 s on 16 vCPUs (AMD EPYC)."]}